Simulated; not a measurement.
{"formula": "La2Ni4IrSb3", "space_group": "P-4m2", "property": "plasma frequency and Fermi velocity", "method": {"name": "r²SCAN", "program": "The DFT code and BoltzTraP2 26.3.1", "known_error": "In our tests on 28 metals, its plasma frequencies missed the measured ones by 13% in the median and were mostly too high, most of all in the magnets Fe and FeSn, at 1.7 and 2.6 times the measured."}, "notes": ["BoltzTraP2 interpolated the bands from 390 irreducible k-points. The sums over the Fermi surface are at 300 K, without spin–orbit coupling. The plasma frequency is Drude's, unscreened. All electrons are taken to have one mean free path λ, which isn't calculated. Correlations that make electrons heavier are left out.", "These are the figures of the magnetic order that is given, and can change much with that order.", "The remaining notes are on the crystal's structure and ground state.", "The magnetic orders were compared without spin–orbit coupling, which is strong on Ir, and can change which is lowest.", "r²SCAN can give a metal moments that are too large, or that the real one lacks, and can choose the wrong order."], "caution": "The crystal's structure or ground state is in some doubt; see the notes after the results.", "structure": {"cell": {"a": 4.363, "c": 10.14}, "sites": [["La", "2g", 0, 0.5, 0.2495], ["Ni", "1a", 0, 0, 0], ["Ni", "1b", 0.5, 0.5, 0], ["Ni", "2g", 0, 0.5, 0.622], ["Ir", "1c", 0.5, 0.5, 0.5], ["Sb", "1d", 0, 0, 0.5], ["Sb", "2g", 0, 0.5, 0.8728]], "relaxed_in": "r²SCAN", "starting_structure": "a calculated one from the Alexandria database"}, "values": {"plasma_frequency_eV": 2.55, "rms_fermi_velocity_1e5_m_per_s": 2.54, "resistivity_times_mean_free_path_1e-16_ohm_m2": 21.5, "lowest_plasma_frequency_eV": 1.15, "highest_plasma_frequency_eV": 3.02, "resistivity_times_mean_free_path_along_best_axis_1e-16_ohm_m2": 15.8, "resistivity_times_mean_free_path_along_worst_axis_1e-16_ohm_m2": 77.1}, "ground_state": {"method": "r²SCAN", "program": "dft", "energy_above_hull_meV_per_atom": 76, "magnetic_order": "antiferromagnetic", "kind_of_order_is_decided_in_this_method": false}, "notes_on_the_results": {"notes": ["The plasma frequency is 3.02 eV in the ab plane and 1.15 along c, with a root mean square of 2.55. On their own k-mesh, these sums have 0.75 states per eV and atom at the Fermi level.", "The resistivity times λ is 15.8 × 10⁻¹⁶ Ω m² in the ab plane and 77.1 along c, with a harmonic mean of 21.5.", "The remaining notes are on the crystal's structure and ground state.", "The magnetic order is undecided, since the lowest states are too close to rank with confidence."]}, "run_times": {"this_property": ["r²SCAN single point with band energies, 8 runs (20 atoms, 256 k-points, spin-polarised): from 64 s (bands at 77 k-points) to 12 min (bands at 320 k-points) on 16 vCPUs, summing to 34 min.", "BoltzTraP2, band interpolation and Boltzmann transport, 4 runs (20 atoms, 28 bands): from 5 s (40 irreducible k-points) to 8 s (390 irreducible k-points) on 4 vCPUs (AMD EPYC), summing to 23 s.", "Together these used 9.1 vCPU-hours."]}}